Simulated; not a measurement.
{"formula": "ZnIn6Ga3", "space_group": "P2_1/c", "property": "Bader charges", "method": {"name": "r²SCAN, with Bader's analysis of the density", "program": "our DFT code", "known_error": "In our tests on over 100 crystals, our DFT code's and VASP's mean charges of an element differed by 0.01 e in the median, and by about 0.3 e at most, in perchlorates, where our DFT code's match a calculation with all the electrons."}, "notes": ["A Bader charge is not an oxidation state: in a salt it's usually smaller, and in an alloy it also counts how the atoms share the space.", "Our own script averages the atoms' charges, and gives any maximum of the density on a bond between two like atoms of a non-metal or metalloid to those atoms.", "Electrons between the atoms, as in an electride, count as an atom's unless the density has a maximum there."], "caution": "The crystal's structure or ground state is in some doubt; see the notes after the results.", "values": {"mean_charges_e": {"Zn": -0.18, "In": 0.13, "Ga": -0.2}, "mean_basin_volumes_Å3": {"Zn": 17.5, "In": 25.1, "Ga": 21.4}}, "structure": {"cell": {"a": 9.589, "b": 6.683, "c": 11.405, "beta": 140.53}, "sites": [["Zn", "2a", 0, 0, 0], ["In", "4e", 0.0806, 0.1312, 0.6616], ["In", "4e", 0.2793, 0.6051, 0.874], ["In", "4e", 0.412, 0.8811, 0.1808], ["Ga", "2b", 0.5, 0, 0], ["Ga", "4e", 0.177, 0.2621, 0.9672]], "relaxed_in": "r²SCAN", "starting_structure": "a calculated one from the Alexandria database"}, "ground_state": {"method": "r²SCAN", "program": "our DFT code", "energy_above_hull_meV_per_atom": 51, "magnetic_order": "none"}, "notes_on_the_results": {"notes": ["The remaining notes are on the crystal's structure and ground state.", "The crystal's relaxation moved far from the starting structure."]}, "run_times": {"this_property": ["Our DFT code, r²SCAN single point with Bader charges (20 atoms, 210 k-points): 65 s on 16 vCPUs (Intel Xeon)."]}}